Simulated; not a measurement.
{"formula": "Rb4CaCd3Br12", "space_group": "Im-3m", "property": "electric field gradients and quadrupole couplings", "method": {"name": "r²SCAN+rVV10", "program": "dft", "known_error": "In our tests on 74 crystals, 83 quadrupole couplings of various elements lay typically 10% from the measured ones, and within 25% four times in five, though small ones can be far off."}, "notes": ["The gradients are for atoms at rest. Vzz is the tensor's principal value of largest size. A coupling is the size of eQVzz/h, for the isotope's tabulated quadrupole moment Q (Stone, IAEA, INDC(NDS)-0833, 2021). A site's number counts its element's sites in the structure's order.", "The remaining notes are on the crystal's structure and ground state.", "The gap of a halide in r²SCAN+rVV10 is typically 25 to 35% too narrow, by our tests."], "values": {"sites": {"Rb": {"Vzz_1e21_V_per_m2": 0.35, "asymmetry": 0.0, "isotope": "87Rb", "quadrupole_coupling_size_MHz": 1.11, "highest_NQR_line_MHz": 0.557}, "Ca": {"Vzz_1e21_V_per_m2": 0.0}, "Cd": {"Vzz_1e21_V_per_m2": -1.97, "asymmetry": 0.0}, "Br1": {"Vzz_1e21_V_per_m2": 25.6, "asymmetry": 0.0, "Vzz_axis": "along ⟨100⟩ (towards a neighbouring Cd)", "isotope": "79Br", "quadrupole_coupling_size_MHz": 191, "highest_NQR_line_MHz": 95.4}, "Br2": {"Vzz_1e21_V_per_m2": 17.2, "asymmetry": 0.0, "Vzz_axis": "along ⟨100⟩ (along its bonds to Ca and Cd)", "isotope": "79Br", "quadrupole_coupling_size_MHz": 129, "highest_NQR_line_MHz": 64.3}}}, "structure": {"cell": {"a": 11.002}, "sites": [["Rb", "8c", 0.25, 0.25, 0.25], ["Ca", "2a", 0, 0, 0], ["Cd", "6b", 0, 0.5, 0.5], ["Br", "12d", 0.25, 0, 0.5], ["Br", "12e", 0.2545, 0, 0]], "relaxed_in": "r²SCAN+rVV10", "starting_structure": "a calculated one from the Alexandria database"}, "ground_state": {"method": "r²SCAN+rVV10", "program": "dft", "energy_above_hull_meV_per_atom": 49, "magnetic_order": "none"}, "notes_on_the_results": {"notes": ["By Löwdin's projections, Br1's p orbital along the axis of Vzz holds 1.79 electrons, and the two across it 1.96 each on average; Br2's p orbital along the axis of Vzz holds 1.78 electrons, and the two across it 1.93 each on average. These counts move charge from anions to cations, so they compare only between sites with like neighbours, and to about 0.03 electron. In our tests an imbalance of under 0.2 electron followed the gradient poorly."]}, "run_times": {"this_property": ["r²SCAN+rVV10 single point with electric field gradients (20 atoms, 4×4×4 k-mesh): 29 s on 4 vCPUs (Intel Xeon).", "r²SCAN+rVV10 single point (20 atoms, 4×4×4 k-mesh): 42 s on 4 vCPUs (Intel Xeon).", "Together these used 4.7 vCPU-minutes."]}}